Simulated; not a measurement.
{"formula": "Fe2Pd9In", "space_group": "P4/mmm", "property": "plasma frequency and Fermi velocity", "method": {"name": "r²SCAN", "program": "The DFT code and BoltzTraP2 26.3.1", "known_error": "In our tests on 28 metals, its plasma frequencies missed the measured ones by 13% in the median and were mostly too high, most of all in the magnets Fe and FeSn, at 1.7 and 2.6 times the measured."}, "notes": ["BoltzTraP2 interpolated the bands from 1836 irreducible k-points. The sums over the Fermi surface are at 300 K, without spin–orbit coupling. The plasma frequency is Drude's, unscreened. All electrons are taken to have one mean free path λ, which isn't calculated. Correlations that make electrons heavier are left out.", "These are the figures of the magnetic order that is given, and can change much with that order.", "The remaining notes are on the crystal's structure and ground state.", "r²SCAN puts the magnetic metals Cr, Fe and Co too low in energy beside many of their compounds, so one that has been made can seem unstable, most of all where that element is among its competing phases.", "r²SCAN can give a metal moments that are too large, or that the real one lacks, and can choose the wrong order."], "values": {"plasma_frequency_eV": 4.3, "rms_fermi_velocity_1e5_m_per_s": 4.5, "resistivity_times_mean_free_path_1e-16_ohm_m2": 15.4, "lowest_plasma_frequency_eV": 4.06, "highest_plasma_frequency_eV": 4.41, "resistivity_times_mean_free_path_along_best_axis_1e-16_ohm_m2": 14.2, "resistivity_times_mean_free_path_along_worst_axis_1e-16_ohm_m2": 18.5, "spin_polarisation_of_current_percent": 59}, "structure": {"cell": {"a": 3.911, "c": 11.693}, "sites": [["Fe", "2g", 0, 0, 0.3356], ["Pd", "1c", 0.5, 0.5, 0], ["Pd", "2e", 0, 0.5, 0.5], ["Pd", "2h", 0.5, 0.5, 0.3385], ["Pd", "4i", 0, 0.5, 0.1774], ["In", "1a", 0, 0, 0]], "relaxed_in": "r²SCAN", "starting_structure": "a calculated one from the Alexandria database"}, "ground_state": {"method": "r²SCAN", "program": "dft", "energy_above_hull_meV_per_atom": 12, "magnetic_order": "ferromagnetic"}, "notes_on_the_results": {"notes": ["The plasma frequency is 4.41 eV in the ab plane and 4.06 along c, with a root mean square of 4.30.", "The resistivity times λ is 14.2 × 10⁻¹⁶ Ω m² in the ab plane and 18.5 along c, with a harmonic mean of 15.4.", "The mean plasma frequency is 3.83 eV for the majority spin and 1.95 eV for the minority spin, which add in squares. In these sums the two spins have 0.16 and 0.36 states per eV and atom, with root-mean-square velocities of 7.26 and 2.45 × 10⁵ m/s. With one relaxation time, the current's spin polarisation is 59%, in favour of the majority spin."]}, "run_times": {"this_property": ["r²SCAN single point with band energies, 16 runs (12 atoms, 648 k-points, spin-polarised): from 26 s (bands at 253 k-points) to 61 s (bands at 320 k-points) on 16 vCPUs, summing to 10 min.", "BoltzTraP2, band interpolation and Boltzmann transport, 5 runs (12 atoms): from 17 s (21 bands, 56 irreducible k-points) to 42 s (22 bands, 1,836 irreducible k-points) on 4 vCPUs, summing to 2.2 min.", "Together these used 2.8 vCPU-hours."]}}